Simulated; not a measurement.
{"formula": "C4H11NO2S", "space_group": "Pmn2_1", "property": "electric field gradients and quadrupole couplings", "method": {"name": "r²SCAN+rVV10", "program": "dft", "known_error": "In our tests on 74 crystals, 83 quadrupole couplings of various elements lay typically 10% from the measured ones, and within 25% four times in five, though small ones can be far off."}, "notes": ["The gradients are for atoms at rest. Vzz is the tensor's principal value of largest size. A coupling is the size of eQVzz/h, for the isotope's tabulated quadrupole moment Q (Stone, IAEA, INDC(NDS)-0833, 2021). A site's number counts its element's sites in the structure's order.", "Our tests had no ²H, and no ¹⁴N in a molecule. Where water or a CH₃, NH₃ or NH₄ group turns, a measured coupling is an average, and can be far smaller.", "The remaining notes are on the crystal's structure and ground state.", "In a crystal of molecules, the gap in r²SCAN+rVV10 was typically 35 to 45% narrower than by G₀W₀ in our tests."], "caution": "Some of these results are doubtful; see the notes after them.", "values": {"sites": {"C1": {"Vzz_1e21_V_per_m2": 1.16, "asymmetry": 0.24}, "C2": {"Vzz_1e21_V_per_m2": 2.23, "asymmetry": 0.07}, "C3": {"Vzz_1e21_V_per_m2": 1.07, "asymmetry": 0.09}, "H1": {"Vzz_1e21_V_per_m2": 2.78, "asymmetry": 0.03, "isotope": "2H", "quadrupole_coupling_size_MHz": 0.192, "highest_NQR_line_MHz": 0.145}, "H2": {"Vzz_1e21_V_per_m2": 2.74, "asymmetry": 0.03, "isotope": "2H", "quadrupole_coupling_size_MHz": 0.189, "highest_NQR_line_MHz": 0.143}, "H3": {"Vzz_1e21_V_per_m2": 3.26, "asymmetry": 0.16, "isotope": "2H", "quadrupole_coupling_size_MHz": 0.225, "highest_NQR_line_MHz": 0.178}, "H4": {"Vzz_1e21_V_per_m2": 2.73, "asymmetry": 0.04, "isotope": "2H", "quadrupole_coupling_size_MHz": 0.189, "highest_NQR_line_MHz": 0.143}, "H5": {"Vzz_1e21_V_per_m2": 2.8, "asymmetry": 0.04, "isotope": "2H", "quadrupole_coupling_size_MHz": 0.194, "highest_NQR_line_MHz": 0.147}, "H6": {"Vzz_1e21_V_per_m2": 2.79, "asymmetry": 0.04, "isotope": "2H", "quadrupole_coupling_size_MHz": 0.193, "highest_NQR_line_MHz": 0.147}, "O": {"Vzz_1e21_V_per_m2": 12.2, "asymmetry": 0.14, "isotope": "17O", "quadrupole_coupling_size_MHz": 7.56, "highest_NQR_line_MHz": 2.26}, "N": {"Vzz_1e21_V_per_m2": -8.81, "asymmetry": 0.42, "Vzz_axis": "at 73° to the line to its nearest atom, an H", "isotope": "14N", "quadrupole_coupling_size_MHz": 4.35, "highest_NQR_line_MHz": 3.73}, "S": {"Vzz_1e21_V_per_m2": -4.29, "asymmetry": 0.89, "isotope": "33S", "quadrupole_coupling_size_MHz": 7.2, "highest_NQR_line_MHz": 4.04}}}, "structure": {"cell": {"a": 7.871, "b": 6.507, "c": 6.191}, "sites": [["C", "2a", 0, 0.1884, 0], ["C", "2a", 0, 0.2164, 0.245], ["C", "4b", 0.159, 0.1244, 0.3463], ["H", "2a", 0, 0.0237, 0.966], ["H", "4b", 0.1133, 0.2559, 0.9275], ["H", "4b", 0.11, 0.4979, 0.6252], ["H", "4b", 0.1565, 0.9589, 0.3169], ["H", "4b", 0.1627, 0.1486, 0.5205], ["H", "4b", 0.2253, 0.8127, 0.7755], ["O", "4b", 0.1574, 0.5748, 0.2078], ["N", "2a", 0, 0.539, 0.5495], ["S", "2a", 0, 0.4922, 0.2922]], "relaxed_in": "r²SCAN+rVV10", "starting_structure": "a measured one from the Crystallography Open Database"}, "ground_state": {"method": "r²SCAN+rVV10", "program": "dft", "energy_above_hull_meV_per_atom": 117, "magnetic_order": "none"}, "notes_on_the_results": {"notes": ["By Löwdin's projections, N's p orbital along the axis of Vzz holds 1.79 electrons, and the two across it 1.30 each on average. These counts move charge from anions to cations, so they compare only between sites with like neighbours, and to about 0.03 electron. In our tests such counts followed large changes of a gradient, but not always those of about 10%.", "Where the asymmetry is near 1, Vzz's sign and axis say little.", "The remaining notes are on the crystal's structure and ground state.", "Its volume ends 6% smaller and its cell's c ends 6% shorter than in the measured structure from which it began. The calculation leaves out thermal and zero-point expansion."]}, "run_times": {"this_property": ["r²SCAN+rVV10 single point with electric field gradients (38 atoms, 120 k-points): 14 s on 16 vCPUs (Intel Xeon).", "r²SCAN+rVV10 single point (38 atoms, 120 k-points): 10 s on 16 vCPUs (AMD EPYC).", "Together these used 6.4 vCPU-minutes."]}}